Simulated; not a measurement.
{"title": "Ordered monolayers of R–COOH (R = 11-aminoundecyl) on bare monoclinic WO₃(001)", "method": "Plane-wave PAW DFT in VASP 6.6.1, at 0 K with no vibrations. rev-vdW-DF2 relaxed the structures, and r²SCAN+rVV10, optB88-vdW and BEEF-vdW are single points on those. The three vdW-DFs use VASP's recommended PAW datasets at 500 eV, and r²SCAN+rVV10 harder ones at 600 eV. The single points have real-space projectors, a dipole correction and on a metal a finer mesh of k-points than the relaxations. Smearing is Gaussian, of 0.15 eV on a metal and otherwise 0.03, and energies are extrapolated to none. At each density, rigid molecules with extended chains were packed from random starts, the learned potential PET-MAD-S with D3 relaxed and varied the best of those, and DFT relaxed the lowest few. The free molecule is the lowest of up to four conformers, with its chain extended. A second search on the potential began from the lowest arrangements of the heads and their protons that it had found with ethyl tails.", "known_errors": "This kind of calculation missed our marks against measured monolayers, each of which was compared at its measured density, or else at the one with the lowest energy per molecule. For 33 layers the change of work function was off by 0.5 to 0.6 eV (69 to 87%, by the functional), mostly too negative, which is about as poor as guessing one value. Only 8 of those were measured from a clean face, and there rev-vdW-DF2 was off by 0.4 eV (56%). The tilts of 22 were off by 23° (109%), mostly too large. The thicknesses of 13 were off by 18%, and the densities of 18 by 19%, both mostly too small. The energies are unchecked. A second, harder search of 55 random layers found a packing over 0.1 eV lower for 3 of them, by up to 0.3 eV (16%). It moved their changes of work function, which depend strongly on the packing, by about 0.14 eV (12%) on average, and by up to 1.6 eV. Finer k-points moved 16 layers' energies by at most 0.02 eV (0.3% on average). The layer is a perfect crystal with at most three molecules in its cell, on a flat face. So small a cell can space the heads unevenly, which overstates a layer's crowding. A real layer has disordered chains, domains and pinholes, and may rebuild the face, as thiolates do on Cu, Ag and Au by binding adatoms. The search started from the stated form of the head, with acidic protons free to move, so another form may be lower. No barrier to forming the layer, or to its falling apart, was calculated. The energies leave out the entropy that a gas loses on binding, and any solvent, so they don't by themselves say which density forms. ", "face": {"name": "bare monoclinic WO₃(001)", "made": "The slab was cut from the bulk crystal, with 4 layers of octahedra, of which the lowest 2 are held. Half of the outer W keep their upright O. Its back is bare and relaxed. It keeps the lattice constants of r²SCAN+rVV10, and was relaxed again in each layer's own cell.", "caveat": "The crystal's relaxed lattice is up to 2.5% from the measured one (Acta Cryst. B 25, 1420), and the slab's W planes lie 3 to 4% further apart than in that relaxed crystal."}, "molecule": {"formula": "C₁₂H₂₅NO₂", "smiles": "OC(=O)CCCCCCCCCCCN", "R": "11-aminoundecyl"}, "equation": "R–COOH → RCOO* + H*", "notation": "* marks what is on the face, and a negative energy is downhill from the clean face and the gas. The H* is on one of the face's anions. A tilt is from the face's normal, and the thickness runs from the clean face's highest atom to each molecule's highest, both other than H, and is averaged over the cell's molecules. The change of work function is that of the vacuum level over the face, against that under the slab. It leaves out band bending.", "layers": [{"molecules_per_nm²": 3.69, "area_per_molecule_Å²": 27.1, "molecules_in_the_cell": 2, "k_points": "2×2", "energy_of_the_equation_per_molecule_eV": {"rev-vdW-DF2": -2.22, "r²SCAN+rVV10": -2.32, "optB88-vdW": -2.74, "BEEF-vdW": -1.68}, "energy_per_area_in_rev-vdW-DF2_eV_per_nm²": -8.2, "change_of_work_function_eV": {"rev-vdW-DF2": -1.82, "r²SCAN+rVV10": -1.88, "optB88-vdW": -1.83, "BEEF-vdW": -1.81}, "tilt_of_each_tail_degrees": [48, 49], "thickness_Å": 11.0, "gauche_bonds_within_the_cell's_tails": 0, "each_molecule's_bonds_to_the_face_Å": ["O–W 2.25", "O–W 2.22"], "packings_relaxed_with_the_potential": 476, "DFT's_other_packings_above_it_eV_per_molecule": [0.01, 0.12], "doubts": ["Some of these results are doubtful; see the notes after them."], "notes_on_the_results": {"doubts": ["Protons moved as it relaxed. In each cell the molecules have given none to the face, where by the equation they give 2. The values are of the relaxed structure."]}}, {"molecules_per_nm²": 1.84, "area_per_molecule_Å²": 54.2, "molecules_in_the_cell": 1, "k_points": "2×2", "energy_of_the_equation_per_molecule_eV": {"rev-vdW-DF2": -2.12, "r²SCAN+rVV10": -2.25, "optB88-vdW": -2.6, "BEEF-vdW": -1.58}, "energy_per_area_in_rev-vdW-DF2_eV_per_nm²": -3.9, "change_of_work_function_eV": {"rev-vdW-DF2": -0.92, "r²SCAN+rVV10": -0.94, "optB88-vdW": -0.92, "BEEF-vdW": -0.92}, "tilt_of_each_tail_degrees": [71], "thickness_Å": 5.7, "gauche_bonds_within_the_cell's_tails": 0, "each_molecule's_bonds_to_the_face_Å": ["O–W 2.18"], "packings_relaxed_with_the_potential": 240, "DFT's_other_packings_above_it_eV_per_molecule": [0.02, 0.18], "doubts": ["Some of these results are doubtful; see the notes after them."], "notes_on_the_results": {"doubts": ["Protons moved as it relaxed. In each cell the molecules have given none to the face, where by the equation they give 1. The values are of the relaxed structure."]}}], "between_the_densities": {"molecules_per_nm²_with_the_lowest_energy_per_molecule": {"rev-vdW-DF2": 3.69, "r²SCAN+rVV10": 3.69, "optB88-vdW": 3.69, "BEEF-vdW": 3.69}, "one_density_is_within_0.05_eV_of_the_lowest_in_every_method": true, "energy_of_each_added_molecule_eV": {"from 1.84 to 3.69 per nm²": {"rev-vdW-DF2": -2.3, "r²SCAN+rVV10": -2.4, "optB88-vdW": -2.9, "BEEF-vdW": -1.8}}, "note": "An added molecule's energy is a small difference between two layers, which magnifies their errors several times."}, "structure_of_one_layer": {"molecules_per_nm²": 3.69, "cell_Å": [[5.187, 5.208, 0.0], [-5.229, 5.208, 0.0], [0.0, 0.0, 54.0]], "atoms_Å": ["O -0.80 6.32 1.00 held", "O -1.10 1.44 1.01 held", "O 2.88 4.85 2.70 held", "O -2.56 7.49 2.78 held", "O -4.86 5.13 2.78 held", "W 4.05 6.33 2.66 held", "W -1.08 6.26 2.66 held", "O -2.29 4.81 2.75 held", "O 0.05 7.77 3.19 held", "W -3.74 3.76 3.41 held", "W 1.56 3.66 3.41 held", "O 0.37 5.11 3.17 held", "O 2.63 7.51 3.17 held", "O 0.11 2.53 3.24 held", "O 4.07 5.95 4.96 held", "O -1.42 6.23 4.98 held", "O 1.92 3.69 5.10 held", "O -3.69 4.07 5.10 held", "O 0.40 7.39 6.67 held", "O -2.21 2.54 6.73 held", "O 0.05 4.71 6.72 held", "W -1.01 6.20 6.66 held", "W -1.07 1.10 6.66 held", "O 0.46 2.13 6.73 held", "O 2.63 5.15 7.22 held", "W 1.60 3.62 7.29 held", "W -3.71 3.69 7.29 held", "O -0.02 9.96 7.22 held", "O -2.19 7.70 7.23 held", "O -2.53 5.11 7.28 held", "O -0.68 6.24 8.86 held", "O -0.98 1.37 8.87 held", "O 1.50 8.46 9.00", "O 1.20 3.58 9.01", "O 3.12 4.64 10.55", "O -2.56 7.25 10.64", "O -4.64 5.13 10.67", "W 4.21 6.15 10.59", "W -1.03 6.18 10.59", "O -2.04 4.60 10.64", "O 0.01 7.74 11.13", "W 1.59 8.76 11.16", "W 1.58 3.58 11.17", "O 0.55 5.15 11.12", "O 2.66 7.22 11.09", "O 0.08 2.49 11.21", "O 4.17 5.80 12.77", "O -1.32 6.10 12.78", "O 2.00 3.57 12.88", "O -3.50 3.87 12.90", "O 0.60 7.17 14.48", "O -1.97 2.43 14.65", "O 0.11 4.52 14.57", "W -0.91 6.08 14.50", "W 4.28 6.06 14.51", "O 0.66 1.91 14.53", "O 2.70 5.05 15.03", "W 1.69 3.46 15.08", "W 1.68 8.70 15.08", "O 0.07 9.73 14.95", "O -1.98 7.62 15.05", "O -2.46 5.04 15.10", "O 1.60 8.37 16.81", "O 1.34 3.39 16.81", "O -0.51 6.08 16.71", "C -1.00 6.66 17.71", "O -0.37 7.66 18.29", "C -2.28 6.24 18.36", "C -2.00 5.33 19.58", "C -3.30 4.80 20.19", "C -3.06 3.83 21.34", "C -4.35 3.21 21.88", "C -4.13 2.23 23.04", "C -5.42 1.60 23.55", "C -5.21 0.63 24.71", "C -6.51 0.02 25.24", "C -6.29 -0.98 26.37", "C -7.59 -1.58 26.90", "N -7.31 -2.58 27.94", "H -2.88 5.69 17.62", "H -2.82 7.14 18.68", "H -1.36 4.49 19.27", "H -1.43 5.90 20.34", "H -3.92 5.64 20.53", "H -3.87 4.29 19.39", "H -2.38 3.02 21.01", "H -2.53 4.35 22.16", "H -5.04 4.02 22.21", "H -4.88 2.69 21.05", "H -3.62 2.76 23.87", "H -3.43 1.44 22.72", "H -6.13 2.40 23.86", "H -5.93 1.07 22.72", "H -4.52 -0.18 24.40", "H -4.70 1.16 25.54", "H -7.17 0.83 25.61", "H -7.05 -0.47 24.40", "H -5.76 -0.50 27.21", "H -5.64 -1.80 26.01", "H -8.19 -0.78 27.36", "H -8.18 -1.98 26.05", "H -8.18 -2.91 28.37", "H -6.86 -3.40 27.53", "O -5.67 7.68 18.45", "C -6.36 6.76 17.81", "O -5.98 6.34 16.70", "C -7.56 6.23 18.53", "C -7.21 5.24 19.66", "C -8.49 4.70 20.29", "C -8.26 3.70 21.42", "C -9.56 3.11 21.96", "C -9.36 2.13 23.11", "C -10.66 1.52 23.62", "C -10.47 0.54 24.78", "C -11.78 -0.07 25.28", "C -11.60 -1.06 26.43", "C -12.93 -1.60 26.93", "N -12.73 -2.67 27.93", "H -8.20 5.73 17.79", "H -8.10 7.08 18.96", "H -6.61 4.41 19.26", "H -6.59 5.76 20.42", "H -9.10 5.55 20.68", "H -9.10 4.23 19.50", "H -7.61 2.88 21.06", "H -7.70 4.19 22.24", "H -10.22 3.94 22.30", "H -10.11 2.62 21.14", "H -8.84 2.64 23.95", "H -8.67 1.32 22.79", "H -11.35 2.33 23.93", "H -11.17 1.00 22.79", "H -9.77 -0.26 24.48", "H -9.96 1.07 25.62", "H -12.47 0.74 25.58", "H -12.28 -0.58 24.43", "H -11.06 -0.57 27.26", "H -10.97 -1.90 26.10", "H -13.55 -0.76 27.30", "H -13.49 -2.04 26.09", "H -12.21 -2.30 28.73", "H -13.63 -2.99 28.29", "H 0.46 7.92 17.72", "H 0.31 2.82 17.82"]}, "run_times": ["rev-vdW-DF2 relaxation of a molecule in VASP, with the learned potential PET-MAD-S choosing the steps, 4 runs (40 atoms): 413 to 710 s each on 32 vCPUs (AMD EPYC).", "single points of a molecule in VASP, in rev-vdW-DF2, optB88-vdW, BEEF-vdW (40 atoms): 403 s on 32 vCPUs (AMD EPYC).", "single points of a molecule in VASP, in r²SCAN+rVV10 (40 atoms): 437 s on 32 vCPUs (AMD EPYC).", "search over packings with the learned potential PET-MAD-S and D3, 6 runs (86 to 144 atoms): 781 to 4,421 s each on 32 vCPUs (AMD EPYC, Intel Xeon).", "rev-vdW-DF2 relaxation in VASP, with the learned potential PET-MAD-S choosing the steps, 9 runs (64 to 144 atoms): 1,139 to 6,971 s each on 32 vCPUs (AMD EPYC, Intel Xeon).", "single points in VASP, in rev-vdW-DF2, optB88-vdW, BEEF-vdW, 3 runs (64 to 144 atoms): 714 to 1,069 s each on 32 vCPUs (AMD EPYC).", "single points in VASP, in r²SCAN+rVV10, 3 runs (64 to 144 atoms): 937 to 2,727 s each on 32 vCPUs (AMD EPYC, Intel Xeon).", "single points in VASP, in rev-vdW-DF2, with spin, 2 runs (104 to 144 atoms): 585 to 801 s each on 32 vCPUs (AMD EPYC, Intel Xeon).", "search over packings with the learned potential PET-MAD-S and D3, 6 runs (75 to 104 atoms): 401 to 1,142 s each on 16 vCPUs (AMD EPYC, Intel Xeon)."]}